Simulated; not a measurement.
{"formula": "Al8SbAs7", "space_group": "F-43m", "property": "core-level binding energy in X-ray photoemission", "of": {"line": "As 3d5/2"}, "method": {"name": "HSE06 without the valence electrons' spin–orbit coupling, with a core electron taken out of one atom in a supercell of 64 atoms, and the valence electrons relaxed (ΔSCF)", "program": "dft", "known_error": "In our tests without moments, this calculation in HSE06 put 15 measured lines of elements past Ti too low by 0.4 to 2.8 eV, so only differences between one element's crystals should be set against measurements."}, "notes": ["The hole leaves the supercell charged. The DFT code adds 0.21 eV for its periodic images, with the electrons' permittivity of 8.5 that it gives in r²SCAN.", "Counted from the valence band's top, an energy tells as much of that top as of the atom's charge, and a spectrum that is counted from the Fermi level would lie higher.", "If the valence band's top is mainly of the p states of Sb, spin–orbit coupling would raise it, and the energy with it, by tenths of an eV.", "The sites of As are numbered as the structure lists them, and a value without a site is the mean over its atoms.", "The energies are the calculation's own, with no measured line to set their scale. In the supercell, the DFT code's search for a lower state of the electrons was off. Satellites, vibrations and surfaces are left out.", "The remaining notes are on the crystal's structure and ground state.", "The gap in r²SCAN is typically 20 to 30% too narrow, by our tests.", "With spin–orbit coupling a gap in r²SCAN is usually too narrow, so it needn't be nearer the real one than the gap without."], "values": {"binding_energy_from_the_valence_band_top_eV": 39.75, "binding_energy_from_the_valence_band_top_by_site_eV": {"As1": 39.82, "As2": 39.74}, "counted_from": "the valence band's top"}, "structure": {"cell": {"a": 11.485}, "sites": [["Al", "16e", 0.13, 0.13, 0.13], ["Al", "16e", 0.6246, 0.6246, 0.6246], ["Sb", "4a", 0, 0, 0], ["As", "4b", 0.5, 0.5, 0.5], ["As", "24g", 0.5004, 0.25, 0.25]], "relaxed_in": "r²SCAN", "starting_structure": "an ordered model of a disordered alloy, made by putting other elements into a structure from the Materials Project or the Crystallography Open Database and relaxing it with the learned potential PET-OMat"}, "ground_state": {"method": "r²SCAN", "program": "dft", "energy_above_hull_meV_per_atom": 20, "magnetic_order": "none"}, "notes_on_the_results": {"notes": ["The same calculation in plain r²SCAN gives a mean of 40.85 eV. Part of that difference is the core's own, and alike in all of the element's crystals."]}, "run_times": {"this_property": ["HSE06 single point (16 atoms, 32 k-points): 33 s on 16 vCPUs (AMD EPYC).", "r²SCAN DFPT permittivity and Born charges with their ground state (16 atoms, 4×4×4 k-mesh, 4×4×4 k-mesh for the density and further k-points of its own for the field's response): 19 s on 16 vCPUs (AMD EPYC).", "pydefect, image-charge correction: 1 s on 4 vCPUs (AMD EPYC).", "HSE06 ΔSCF core-level binding energy from a ground state and a spin-polarised core-hole run, 2 runs (64 atoms, 2×2×2 k-mesh): 26 to 55 min each on 32 vCPUs (Intel Xeon).", "r²SCAN single point (16 atoms, 32 k-points): 11 s on 4 vCPUs (AMD EPYC).", "r²SCAN ΔSCF core-level binding energy from a ground state and a spin-polarised core-hole run, 2 runs (64 atoms, 2×2×2 k-mesh): 57 to 88 s each on 16 vCPUs (AMD EPYC).", "Together these used 44 vCPU-hours."]}}